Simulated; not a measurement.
{"formula": "BaHfSi3O9", "space_group": "P-6c2", "property": "point defect", "of": {"defect": "Si on Hf's site"}, "method": {"name": "HSE06 supercell at one k-point, with the atoms held where r²SCAN left them after a search in PBEsol, and corrected for its size", "program": "VASP 6.6.1, with our DFT code for the band gap and the permittivities, and pydefect 0.10.1 for the correction", "known_error": "This sort of defect wasn't checked systematically, but donors' levels deeper than 0.1 eV were 0.3 eV from measured ones on average, and anion vacancies' 0.5 eV; it binds localised holes less deeply than our study in r²SCAN, by up to 2 eV in the widest gaps."}, "notes": ["Charges from +2 to −2 were calculated, in a supercell of 84 atoms whose images lie 10.0 Å apart. There, at one mean-value k-point, away from Γ, VASP relaxed 15 defect structures with PBEsol, and then, with r²SCAN, the best at each charge that the defect held. A relaxation stops, often at its first step in the second functional, once it is predicted to gain under 4 meV more in the first or 8 meV in the second, and that gain is counted. One that runs out of steps may have up to 50 meV left. The size correction (after Kumagai and Oba) uses a static permittivity of 8.5 to 8.9 by axis.", "An electron that might trap itself beside it wasn't sought.", "The remaining notes are on the crystal's structure and ground state.", "The gap in r²SCAN is typically 20 to 30% too narrow, by our tests."], "caution": "Some of these results are doubtful; see the notes after them.", "values": {"stable_charges": null, "transition_levels": null}, "structure": {"cell": {"a": 6.772, "c": 10.021}, "sites": [["Ba", "2a", 0, 0, 0], ["Hf", "2c", "1/3", "2/3", 0], ["Si", "6k", 0.4443, 0.0529, 0.25], ["O", "6k", 0.4202, 0.2827, 0.25], ["O", "12l", 0.0869, 0.4081, 0.1165]], "relaxed_in": "r²SCAN", "starting_structure": "a calculated one from the Materials Project"}, "ground_state": {"method": "r²SCAN", "program": "our DFT code", "energy_above_hull_meV_per_atom": 0, "magnetic_order": "none"}, "notes_on_the_results": {"notes": ["VASP then ran HSE06 on two of the defect's structures and on the perfect cell, with the atoms held. Those are the states that were stable in r²SCAN or might become so, and the hybrid hasn't tested any other charge. The valence-band top is the perfect cell's highest level, moved by r²SCAN's step from its k-point to the true top, and the gap of 6.5 eV is HSE06's by our DFT code. These values leave out spin–orbit coupling, which hardly changes the ground state's gap.", "Its levels in HSE06 aren't settled, since the study in r²SCAN, with self-interaction taken out, traps a hole on it, and the hybrid binds it less than that study does, and by under 0.6 eV if at all, on a structure from that study.", "Counting from the valence-band top, the study from r²SCAN's energies, in the same gap, has (+1/0) at 1.13 eV. That study's energy at a charge of +1 isn't plain r²SCAN's, whose self-interaction tends to spread a carrier. The trapped hole's energy is taken from its orbital, as calculated in the same structure without that carrier.", "These further numbers aren't settled. By HSE06's own states, at +1 and 0, (+1/0) lies 0.25 eV above the valence-band top."]}, "run_times": {"this_property": ["Our DFT code, r²SCAN single point (28 atoms, 48 k-points): 12 s on 4 vCPUs (AMD EPYC 9R45).", "Our DFT code, HSE06 single point with band energies (28 atoms, 18 k-points, bands at 1 k-point): 69 s on 16 vCPUs (AMD EPYC).", "Our DFT code, r²SCAN single point with band energies (28 atoms, 75 k-points, bands at 4 k-points): 25 s on 4 vCPUs (AMD EPYC).", "Our DFT code, r²SCAN DFPT Γ-point phonons, permittivity and Born charges with their ground state (28 atoms, 48 k-points, further k-points of its own for the field's response): 93 s on 16 vCPUs (AMD EPYC).", "pydefect, finite-size charge corrections, 18 runs: 2 to 4 s each on 4 vCPUs (AMD EPYC), summing to 41 s.", "Its runs, timed or not, include those on the perfect crystal, and the semilocal search for the defect's structures."]}}